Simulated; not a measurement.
{"property": "adsorption energy", "adsorbate": "AsH3", "adsorbate_name": "arsine", "adsorbate_formula": "H3As", "surface": "bare cubic TaN(100), distorted", "series": ["Adsorption of the hydrides of Ge, As, Se and Br on bare cubic TaN(100), distorted, changing the element", "Adsorption of the hydrides of group 15 on bare cubic TaN(100), distorted, changing the element", "Adsorption of the compounds MH3 on bare cubic TaN(100), distorted, changing the central atom M"], "definition": "The energy of the slab with one adsorbate, less those of the relaxed clean slab and the free adsorbate, so that a negative one means binding. It has no zero-point, thermal or spin–orbit term.", "method": "Plane-wave PAW DFT, with a dipole correction and Gaussian smearing of 0.2 eV, extrapolated to none. r²SCAN+rVV10 relaxed the slabs at a cutoff of 570 eV with a Γ-centred 3×3 mesh. rev-vdW-DF2, vdW-DF2 and RPBE each relaxed the lowest structure and its references again, with no search of its own (so a looser form may be lower in it) and with the slab scaled to its own lattice, at 510 eV (570 for vdW-DF2). The free adsorbate is in a box, at Γ with 0.01 eV of smearing. The DFT code's cutoffs are the middle of a smooth edge, and its single points have its search for lower electronic states. The slab's runs have no spin.", "slab": "The slab was cut from the bulk crystal, with 3 atomic layers. The lowest is held at the bulk's places. The best arrangements from annealing with the learned potential PET-MAD-S were at most 0.01 eV lower in DFT. Its cell has 48 Ta and 48 N, and one adsorbate on one side, which is 0.65 per nm².", "search": "The learned potential PET-MAD with D3 and another learned potential proposed poses from 208 starts and 48 further moves. DFT took a few steps in 13 trials, and went on to relax 7. The search was for the whole molecule, and didn't look for its reactions, whose products may lie much lower. Starts were put in contact, so a barrier may lie between the gas and a structure here.", "known_errors": "Against 5 measured energies of small molecules on RuO₂, IrO₂ and TiN, r²SCAN+rVV10 failed our check. It missed them by 0.47 eV on average (41% of their mean), mostly binding too strongly. The other methods' errors in the energies were 31% in rev-vdW-DF2, 17% in vdW-DF2 and 36% in RPBE. None of those adsorbates had As. Against the RPA on its own structures, on Cu, Ru, Mo and TiN, r²SCAN+rVV10 bound molecules more strongly by 0.42 eV on average (44%, in 38 cases), and atoms and radicals by 0.45 eV (12%, in 17). rev-vdW-DF2 did so by 21% and 13%. In 70 random cases, two searches that were at least as thorough as this one differed by over 0.05 eV in five (by up to 1.2 eV, or about 50%), and in a sixth only one of them found a minimum with the molecule whole. So a lower structure is missed in a few per cent or more. In 25 cases, 1.3 to 2 times the area moved the energy by 0.02 eV on average (1%), and 0.19 at most. On ten metallic faces two more held layers moved CO's and O's energies by 0.06 eV on average (2%), and by 0.13 at most. ", "notes": ["Real cubic TaN has vacancies. This perfect, thin slab distorts, which lifts one top N in four and lowers the energy by about 0.17 eV for each top Ta. That pattern is this cell's, not a measured one, and an adsorbate can change it.", "The energies here count from a higher, metastable form."], "adsorption_energy_eV": {"r²SCAN+rVV10": -0.78, "rev-vdW-DF2": -0.73, "vdW-DF2": -0.44, "RPBE": -0.16}, "agreement": "The 4 functionals agree on the sign. They span 0.62 eV, or 79% of r²SCAN+rVV10's value.", "lower_product_from_another_start": {"about": "So in r²SCAN+rVV10 the whole adsorbate is at best metastable. The barrier to this wasn't calculated and may be high, and other products may lie lower.", "binding": "It is split into AsH2 (bonded to the surface's Ta) and H (bonded to the surface's Ta). Within the adsorbate 1 As–H bond opened.", "energy_from_the_same_zero_eV": {"r²SCAN+rVV10": -2.25, "rev-vdW-DF2": -1.91, "vdW-DF2": -1.69, "RPBE": -1.35}}, "in_r²SCAN+rVV10": {"geometry": {"about": "A bond here is a distance within 0.4 Å of the sum of two covalent radii, or 0.3 Å with H.", "binding": "Its As is bonded to 1 Ta of the surface.", "bonds_to_the_surface": {"adsorbate As (which had bonds to 3 H) to surface Ta (which had 5 N among its neighbours)": {"ang": [2.71], "bond_index_ICOBI": [0.46]}}, "height_of_its_lowest_As_over_the_outermost_N_ang": 2.12, "its_most_changed_bonds_free_and_adsorbed_ang": {"As–H": [[1.516, 1.508], [1.516, 1.508], [1.516, 1.509]]}, "angles_free_and_adsorbed_deg": {"at its bonded As": [[91.4, 91.4, 91.5], [97.2, 97.4, 97.5]]}, "largest_move_in_the_slab_but_for_H_ang": {"N": 0.25}, "shortest_distance_to_its_periodic_images_ang": 10.16}, "parts_of_the_energy_eV": {"straining_the_slab": 0.14, "straining_the_adsorbate": 0.06, "joining_the_two_in_those_shapes": -0.98}, "rVV10's_term_within_the_whole_eV": -0.26, "bader_charges_e": {"net_on_the_adsorbate's_atoms": 0.04, "at_its_closest_bonds_before_and_after": {"adsorbate As (which had bonds to 3 H)": [0.75, 0.71], "surface Ta (which had 5 N among its neighbours)": [1.82, 1.83]}}, "dipole_of_the_free_adsorbate_debye": 0.24, "work_function_clean_and_covered_eV": [3.35, 3.02], "d_band_centre_of_the_clean_site_from_the_fermi_level_eV": {"Ta": 0.56}, "vibrations": {"about": "Harmonic and unscaled. The slab is fixed but for atoms bonded to the adsorbate (unless 6.5 or more times as heavy as their partner), so some modes are partly the slab's. The zero-point change is with all of it fixed. The adsorbed list has only modes with over 12% of their kinetic energy on the adsorbate. Modes against the surface are rough, and those under 100 cm⁻¹ aren't listed.", "free_per_cm": [2204, 2204, 2187, 1021, 1020, 929], "adsorbed_per_cm": [2214, 2210, 2193, 987, 979, 882, 341, 339, 170, 115], "change_of_zero_point_energy_on_adsorption_eV": 0.05}, "other_relaxed_structures": [{"binding": "Its As is bonded to 1 Ta of the surface.", "closest_bonds": ["adsorbate As (which had bonds to 3 H) to surface Ta (which had 5 N among its neighbours), 2.69 Å"], "energy_from_the_same_zero_eV": -0.75}, {"binding": "Its H is near enough to the surface's Ta for a long or partial bond.", "closest_bonds": ["adsorbate H (which had bonds to 1 As) to surface Ta (which had 5 N among its neighbours), 2.38 Å"], "energy_from_the_same_zero_eV": -0.42}], "structure": {"about": "In Å, from the slab's nearest atom, with z along the outward normal.", "cell_ang": [[12.409, 0.0, 0.0], [0.0, 12.409, 0.0], [0.0, 0.0, 22.0]], "adsorbate": ["As 0.20 -0.01 2.71", "H 1.02 -1.08 3.38", "H 0.77 1.17 3.44", "H -1.05 -0.18 3.54"], "nearest_atoms_of_the_slab": ["Ta 0.00 0.00 0.00", "N -1.59 1.46 0.39", "N 1.64 1.49 0.07", "N -1.47 -1.67 0.28", "N 1.62 -1.65 0.07", "Ta -0.05 2.93 -0.05", "Ta -2.98 -0.12 -0.07", "Ta 3.30 -0.20 -0.03", "Ta -0.08 -3.32 -0.03", "Ta 3.28 -3.08 -0.03"]}}, "as_the_other_functionals_relaxed_it": {"rev-vdW-DF2": {"lattice_longer_by_percent": 0.4, "bond_from_its_As_to_Ta_ang": 2.72}, "vdW-DF2": {"lattice_longer_by_percent": 2.9, "bond_from_its_As_to_Ta_ang": 2.87, "note": "Relaxed again without the adsorbate, its slab ended 0.05 eV below its first form in this functional, and its energies count from that lower one."}, "RPBE": {"lattice_longer_by_percent": 1.2, "bond_from_its_As_to_Ta_ang": 2.82}}, "orbital_levels_from_the_vacuum_eV": {"about": "An empty level within 1.2 eV of the vacuum is left out.", "r²SCAN+rVV10": {"free_adsorbate": {"highest_filled": -7.06}}}, "runs_below": "They are those on the slab with its adsorbate, and any that ran out of memory. The references' had like inputs, and are left out with their warnings. The first steps were stopped after six on purpose, which the DFT code can call a failure.", "run_times": ["run in the DFT code that needed more memory, 21 runs: 147 to 418 s each on 8 vCPUs (AMD EPYC).", "relaxations with a learned potential, and not DFT (100 atoms): 11 s on one shared H100.", "search for poses with the learned potential PET-MAD-S 1.6.0 and D3 (100 atoms): 670 s on 16 vCPUs (AMD EPYC).", "r²SCAN+rVV10 first steps from several poses in the DFT code, 4 runs (100 atoms): 964 to 1,966 s each on 16 vCPUs (AMD EPYC).", "r²SCAN+rVV10 relaxation, 6 runs (100 atoms): 472 to 1,528 s each on 16 vCPUs (AMD EPYC).", "r²SCAN+rVV10 forces at displaced structures, for vibrations, in the DFT code (100 atoms): 4,643 s on 16 vCPUs (AMD EPYC).", "r²SCAN+rVV10 single point, 5 runs (100 atoms): 378 to 785 s each on 16 vCPUs (AMD EPYC).", "rev-vdW-DF2 relaxation, 2 runs (100 atoms): 389 to 632 s each on 16 vCPUs (AMD EPYC).", "rev-vdW-DF2 single point, 2 runs (100 atoms): 123 to 148 s each on 16 vCPUs (AMD EPYC).", "vdW-DF2 relaxation, 2 runs (100 atoms): 529 to 700 s each on 16 vCPUs (AMD EPYC).", "vdW-DF2 single point, 2 runs (100 atoms): 152 to 153 s each on 16 vCPUs (AMD EPYC).", "RPBE relaxation, 2 runs (100 atoms): 694 to 1,056 s each on 8 vCPUs (AMD EPYC).", "RPBE single point, 2 runs (100 atoms): 159 to 165 s each on 16 vCPUs (AMD EPYC)."]}